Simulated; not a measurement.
{"formula": "V2Ni4Pt3", "space_group": "P-1", "property": "electric field gradients and quadrupole couplings", "method": {"name": "r²SCAN", "program": "our DFT code", "known_error": "These runs use our DFT code's usual PAW data, as the ground state did."}, "notes": ["The gradients are for atoms at rest. Vzz is the tensor's principal value of largest size. A coupling is the size of eQVzz/h, for the isotope's tabulated quadrupole moment Q (Stone, IAEA, INDC(NDS)-0833, 2021). A site's number counts its element's sites in the structure's order.", "Spin–orbit coupling is left out, which can move the gradients at and beside Pt. In our tests it moved some heavy elements' by next to nothing, and Bi's in Bi₂Se₃ by over half.", "The gradients are those of the magnetic state, whose order, uneven filling of the orbitals or slight distortion can give a site a gradient or an asymmetry that the structure's symmetry forbids. Where it makes a site's atoms differ, the largest is given. An NQR line leaves out the hyperfine field of that order, which would split it."], "caution": "Some of these results are doubtful; see the notes after them.", "values": {"sites": {"V": {"Vzz_1e21_V_per_m2": 1.39, "asymmetry": 0.74, "isotope": "51V", "quadrupole_coupling_size_MHz": 1.75, "highest_NQR_line_MHz": 0.353}, "Ni1": {"Vzz_1e21_V_per_m2": 1.97, "asymmetry": 0.62, "isotope": "61Ni", "quadrupole_coupling_size_MHz": 7.71, "highest_NQR_line_MHz": 4.1}, "Ni2": {"Vzz_1e21_V_per_m2": -1.74, "asymmetry": 0.59, "isotope": "61Ni", "quadrupole_coupling_size_MHz": 6.82, "highest_NQR_line_MHz": 3.6}, "Pt1": {"Vzz_1e21_V_per_m2": 14.3, "asymmetry": 0.14, "Vzz_axis": "at 65° to its shortest bond (to Ni)"}, "Pt2": {"Vzz_1e21_V_per_m2": -9.72, "asymmetry": 0.93, "Vzz_axis": "at 77° to its shortest bond (to V)"}}}, "structure": {"cell": {"a": 4.463, "b": 4.548, "c": 6.862, "alpha": 71.93, "beta": 72.9, "gamma": 60.72}, "sites": [["V", "2i", 0.2462, 0.5476, 0.3248], ["Ni", "2i", 0.102, 0.78, 0.6592], ["Ni", "2i", 0.3271, 0.349, 0.9975], ["Pt", "1a", 0, 0, 0], ["Pt", "2i", 0.4375, 0.126, 0.666]], "relaxed_in": "r²SCAN", "starting_structure": "a calculated one from the Alexandria database"}, "ground_state": {"method": "r²SCAN", "program": "our DFT code", "energy_above_hull_meV_per_atom": 81, "magnetic_order": "ferromagnetic", "kind_of_order_is_decided_in_this_method": false}, "notes_on_the_results": {"notes": ["By Löwdin's projections in our DFT code, Pt1's d orbitals hold 8.99 electrons, and dxy + dx²−y² − (dxz + dyz)/2 − dz² is +0.04, with z along the axis of Vzz; Pt2's d orbitals hold 8.91 electrons, and dxy + dx²−y² − (dxz + dyz)/2 − dz² is −0.03, with z along the axis of Vzz. These counts move charge from anions to cations, so they compare only between sites with like neighbours, and to about 0.03 electron. A positive imbalance makes Vzz more positive, but uneven p orbitals, which aren't counted, often outweigh it.", "The gradient at Pt1 and Pt2 is what is left of large parts that cancel.", "The gradient at Ni1 and Ni2 is less sure than the known error says. In our repeats of gradients over 0.3 × 10²¹ V/m² that passed our other checks, our DFT code's and VASP's sizes differed by over a quarter at 17 of 48 sites of Ni, against 4% of the sites of most other elements.", "At V, Ni1 and Ni2, a coarser mesh of k-points may change the gradient by up to a quarter, or by 0.04 × 10²¹ V/m² where it is small.", "We haven't compared a gradient at Pt1 and Pt2 with measurement, so the known error doesn't cover it.", "Where the asymmetry is near 1, Vzz's sign and axis say little.", "The remaining notes are on the crystal's structure and ground state.", "The magnetic order is undecided, since the lowest states are too close to rank with confidence. DFT often gives a metal weak moments that the real one lacks, so this one's may not be real."]}, "run_times": {"this_property": ["Our DFT code, r²SCAN single point with electric field gradients (9 atoms, 3,600 k-points, spin-polarised): 2.7 min on 60 vCPUs (Intel Xeon).", "Our DFT code, r²SCAN single point with electric field gradients on a coarser k-mesh as a check (9 atoms, 1,568 k-points, spin-polarised): 5.5 min on 16 vCPUs (Intel Xeon).", "Our DFT code, r²SCAN single point (9 atoms, 864 k-points, spin-polarised): 1.9 min on 16 vCPUs (Intel Xeon).", "Together these used 4.6 vCPU-hours."]}}